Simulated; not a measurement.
{"series": "Wet etching of Si(NH₂)₃–NH₂, with 4 further water molecules", "what_changes": "the etchant", "about": "These values are gathered from the members' own records, and the series may have further members that aren't given here. A pair of members is compared in the methods that have both. The methods disagree on it if two put it in opposite orders, each by more than any stated margin, and it's otherwise too close to tell if one is within that margin. Signs are counted likewise. A percentage is null where the mean size is within the margin. Agreement between methods doesn't show that they're right.", "quantities": [{"quantity": "the free-energy barrier at 25 °C, in kJ/mol, as the largest rise from the separate reactants, their complex or an intermediate", "methods_and_checks": ["Each cluster is a free molecule, whose name gives the bond that breaks after a dash, or as atoms 1 and 2 of its SMILES, and one step's rate isn't a film's etch rate. The functionals' values are def2-TZVPD single points by PySCF 2.15.1, in SMD water unless another continuum is named, on B3LYP-D4's structures, which a learned potential proposed, and with B3LYP-D4's vibrations. Any CCSD(T) is Psi4 1.11's DLPNO, with MP2's correction to the basis limit and ωB97M-V's solvation. The separate reactants are the cluster alone, and the etchant with its waters, each at 1 mol/L but for water, which is pure. Every method's barrier is along the path whose top is the lowest found by ωB97M-V, though it may start from a minimum beside that path, and every method's highest free energy is on that same path, which needn't be the lowest by the other methods. These calculations missed their check against measurements. ωB97M-V's barriers are 13 kJ/mol (17%) off on average for molecules in water, and order 49 of 53 clearly different pairs rightly, but its differences are about as far off as the measured ones are large. Against films' etch rates it's 27 kJ/mol (30%) off for Si, Ge and their compounds, and 44 (54%) too low for metals' oxides. It orders only 24 of 35 clear pairs of films rightly, and wrongly makes nitride faster than silica in dilute HF, and Ge slower than Si in H₂O₂.", {"for": ["OH⁻", "H₃O⁺ (hydrolysis)"], "about": "Water's own path also runs in such a bath, so a barrier above water's doesn't mean that this etchant slows the step."}], "members": [{"member": "water", "note": "Associative.", "ωB97M-V": 75.7, "PBE0-D3(BJ)": 70.4, "r²SCAN-D4": 62.2, "LC-ωPBE-D3(BJ)": 73.6, "CCSD(T)": 84.6, "ωB97M-V in C-PCM": 84.7}, {"member": "OH⁻", "note": "Associative.", "ωB97M-V": 67.2, "PBE0-D3(BJ)": 66.2, "r²SCAN-D4": 61.9, "LC-ωPBE-D3(BJ)": 71.4, "CCSD(T)": 73.5, "ωB97M-V in C-PCM": 71.4}, {"member": "H₃O⁺ (hydrolysis)", "note": "Associative. Its record lists a doubt.", "ωB97M-V": 37.9, "PBE0-D3(BJ)": 39.7, "r²SCAN-D4": 41.9, "LC-ωPBE-D3(BJ)": 41.3, "ωB97M-V in C-PCM": 36.4}, {"member": "HF", "note": "Associative.", "ωB97M-V": 18.0, "PBE0-D3(BJ)": 25.9, "r²SCAN-D4": 23.2, "LC-ωPBE-D3(BJ)": 23.6, "CCSD(T)": 18.5, "ωB97M-V in C-PCM": 23.1}, {"member": "F⁻", "note": "Associative.", "ωB97M-V": 70.3, "PBE0-D3(BJ)": 71.2, "r²SCAN-D4": 62.5, "LC-ωPBE-D3(BJ)": 76.6, "CCSD(T)": 76.7, "ωB97M-V in C-PCM": 73.8}, {"member": "HF₂⁻", "note": "Associative.", "ωB97M-V": 39.5, "PBE0-D3(BJ)": 37.7, "r²SCAN-D4": 29.0, "LC-ωPBE-D3(BJ)": 38.6, "ωB97M-V in C-PCM": 54.9}, {"member": "H₃PO₄", "note": "Associative.", "ωB97M-V": 49.6, "PBE0-D3(BJ)": 52.6, "r²SCAN-D4": 50.5, "LC-ωPBE-D3(BJ)": 56.7, "ωB97M-V in C-PCM": 56.8}], "agreement": {"margin": 4.0, "all methods": {"on_each_member's_sign": {"agree": 7, "disagree": 0}, "on_each_pair's_order": {"agree": 16, "disagree": 1, "too_close_to_tell": 4}}, "PBE0-D3(BJ) against ωB97M-V": {"on_each_member's_sign": {"agree": 7, "disagree": 0}, "on_each_pair's_order": {"agree": 18, "disagree": 0, "too_close_to_tell": 3}, "mean_difference": 0.786, "mean_absolute_difference_as_percent_of_the_mean_size": 6.1, "mean_absolute_difference_in_changes_between_members_as_percent_of_their_mean_size": 19.6}, "r²SCAN-D4 against ωB97M-V": {"on_each_member's_sign": {"agree": 7, "disagree": 0}, "on_each_pair's_order": {"agree": 17, "disagree": 0, "too_close_to_tell": 4}, "mean_difference": -3.86, "mean_absolute_difference_as_percent_of_the_mean_size": 13.2, "mean_absolute_difference_in_changes_between_members_as_percent_of_their_mean_size": 35.3}, "LC-ωPBE-D3(BJ) against ωB97M-V": {"on_each_member's_sign": {"agree": 7, "disagree": 0}, "on_each_pair's_order": {"agree": 17, "disagree": 0, "too_close_to_tell": 4}, "mean_difference": 3.37, "mean_absolute_difference_as_percent_of_the_mean_size": 8.3, "mean_absolute_difference_in_changes_between_members_as_percent_of_their_mean_size": 16.6}, "ωB97M-V in C-PCM against ωB97M-V": {"on_each_member's_sign": {"agree": 7, "disagree": 0}, "on_each_pair's_order": {"agree": 18, "disagree": 0, "too_close_to_tell": 3}, "mean_difference": 6.13, "mean_absolute_difference_as_percent_of_the_mean_size": 12.8, "mean_absolute_difference_in_changes_between_members_as_percent_of_their_mean_size": 24.4}, "CCSD(T) against ωB97M-V": {"on_each_member's_sign": {"agree": 4, "disagree": 0}, "on_each_pair's_order": {"agree": 5, "disagree": 0, "too_close_to_tell": 1}, "mean_difference": 5.52, "mean_absolute_difference_as_percent_of_the_mean_size": 9.6, "mean_absolute_difference_in_changes_between_members_as_percent_of_their_mean_size": 14.4}}}, {"quantity": "the path's highest free energy above the separate reactants at 25 °C, in kJ/mol", "methods_and_checks": ["Each cluster is a free molecule, whose name gives the bond that breaks after a dash, or as atoms 1 and 2 of its SMILES, and one step's rate isn't a film's etch rate. The functionals' values are def2-TZVPD single points by PySCF 2.15.1, in SMD water unless another continuum is named, on B3LYP-D4's structures, which a learned potential proposed, and with B3LYP-D4's vibrations. Any CCSD(T) is Psi4 1.11's DLPNO, with MP2's correction to the basis limit and ωB97M-V's solvation. The separate reactants are the cluster alone, and the etchant with its waters, each at 1 mol/L but for water, which is pure. Every method's barrier is along the path whose top is the lowest found by ωB97M-V, though it may start from a minimum beside that path, and every method's highest free energy is on that same path, which needn't be the lowest by the other methods. These calculations missed their check against measurements. ωB97M-V's barriers are 13 kJ/mol (17%) off on average for molecules in water, and order 49 of 53 clearly different pairs rightly, but its differences are about as far off as the measured ones are large. Against films' etch rates it's 27 kJ/mol (30%) off for Si, Ge and their compounds, and 44 (54%) too low for metals' oxides. It orders only 24 of 35 clear pairs of films rightly, and wrongly makes nitride faster than silica in dilute HF, and Ge slower than Si in H₂O₂.", {"for": ["OH⁻", "H₃O⁺ (hydrolysis)"], "about": "Water's own path also runs in such a bath, so a barrier above water's doesn't mean that this etchant slows the step."}], "members": [{"member": "water", "ωB97M-V": 75.7, "PBE0-D3(BJ)": 70.4, "r²SCAN-D4": 62.2, "LC-ωPBE-D3(BJ)": 73.6, "CCSD(T)": 84.6, "ωB97M-V in C-PCM": 84.7}, {"member": "OH⁻", "ωB97M-V": 67.2, "PBE0-D3(BJ)": 66.2, "r²SCAN-D4": 61.9, "LC-ωPBE-D3(BJ)": 71.4, "CCSD(T)": 73.5, "ωB97M-V in C-PCM": 71.4}, {"member": "H₃O⁺ (hydrolysis)", "ωB97M-V": -9.6, "PBE0-D3(BJ)": -13.0, "r²SCAN-D4": -13.3, "LC-ωPBE-D3(BJ)": -10.7, "ωB97M-V in C-PCM": -10.0}, {"member": "HF", "ωB97M-V": 12.0, "PBE0-D3(BJ)": 14.4, "r²SCAN-D4": 7.0, "LC-ωPBE-D3(BJ)": 13.6, "CCSD(T)": 18.2, "ωB97M-V in C-PCM": 23.1}, {"member": "F⁻", "ωB97M-V": 70.3, "PBE0-D3(BJ)": 71.2, "r²SCAN-D4": 62.5, "LC-ωPBE-D3(BJ)": 76.6, "CCSD(T)": 76.7, "ωB97M-V in C-PCM": 73.8}, {"member": "HF₂⁻", "ωB97M-V": 39.5, "PBE0-D3(BJ)": 37.7, "r²SCAN-D4": 29.0, "LC-ωPBE-D3(BJ)": 38.6, "ωB97M-V in C-PCM": 54.9}, {"member": "H₃PO₄", "PBE0-D3(BJ)": 1.9, "r²SCAN-D4": 1.1, "LC-ωPBE-D3(BJ)": 2.2, "ωB97M-V in C-PCM": 26.8}]}, {"quantity": "the free energy of the whole reaction with the neutral reagent, between separate molecules with no explicit water at 25 °C, in kJ/mol", "methods_and_checks": ["Each cluster is a free molecule, whose name gives the bond that breaks after a dash, or as atoms 1 and 2 of its SMILES, and one step's rate isn't a film's etch rate. The functionals' values are def2-TZVPD single points by PySCF 2.15.1, in SMD water unless another continuum is named, on B3LYP-D4's structures, which a learned potential proposed, and with B3LYP-D4's vibrations. Any CCSD(T) is Psi4 1.11's DLPNO, with MP2's correction to the basis limit and ωB97M-V's solvation. The separate reactants are the cluster alone, and the etchant with its waters, each at 1 mol/L but for water, which is pure.", "Against eight measured equilibria, ωB97M-V's net reactions are 28 kJ/mol (109%) too favourable for the four in which HF replaces a borate's OH, and 6 (47%) off on average for the rest.", {"for": ["HF"], "about": "Against the NBS tables (Wagman et al., J. Phys. Chem. Ref. Data 11, Suppl. 2, 1982), ωB97M-V in SMD hydrates a lone HF 14 kJ/mol (43%) too weakly, and a water 4 kJ/mol (16%) too strongly, which by itself makes the side with HF too high."}], "members": [{"member": "water", "ωB97M-V": -51.2, "PBE0-D3(BJ)": -48.8, "r²SCAN-D4": -53.6, "LC-ωPBE-D3(BJ)": -48.7, "CCSD(T)": -50.5, "ωB97M-V in C-PCM": -54.9}, {"member": "HF", "ωB97M-V": -97.4, "PBE0-D3(BJ)": -93.3, "r²SCAN-D4": -100.8, "LC-ωPBE-D3(BJ)": -94.6, "CCSD(T)": -95.3, "ωB97M-V in C-PCM": -98.0}, {"member": "H₃PO₄", "note": "The form of N[Si](N)(N)OP(=O)(O)O that is used has NH₃(Si) and O(P) in place of the named form's NH₂(Si) and OH(P), since none was found that is clearly lower by ωB97M-V.", "ωB97M-V": -85.9, "PBE0-D3(BJ)": -88.6, "r²SCAN-D4": -91.3, "LC-ωPBE-D3(BJ)": -91.4, "CCSD(T)": -85.3, "ωB97M-V in C-PCM": -76.3}], "agreement": {"margin": 4.0, "all methods": {"on_each_member's_sign": {"agree": 3, "disagree": 0}, "on_each_pair's_order": {"agree": 2, "disagree": 0, "too_close_to_tell": 1}}, "PBE0-D3(BJ) against ωB97M-V": {"on_each_member's_sign": {"agree": 3, "disagree": 0}, "on_each_pair's_order": {"agree": 3, "disagree": 0}, "mean_difference": 1.27, "mean_absolute_difference_as_percent_of_the_mean_size": 3.9, "mean_absolute_difference_in_changes_between_members_as_percent_of_their_mean_size": 14.7}, "r²SCAN-D4 against ωB97M-V": {"on_each_member's_sign": {"agree": 3, "disagree": 0}, "on_each_pair's_order": {"agree": 3, "disagree": 0}, "mean_difference": -3.73, "mean_absolute_difference_as_percent_of_the_mean_size": 4.8, "mean_absolute_difference_in_changes_between_members_as_percent_of_their_mean_size": 6.5}, "LC-ωPBE-D3(BJ) against ωB97M-V": {"on_each_member's_sign": {"agree": 3, "disagree": 0}, "on_each_pair's_order": {"agree": 2, "disagree": 0, "too_close_to_tell": 1}, "mean_difference": -0.0667, "mean_absolute_difference_as_percent_of_the_mean_size": 4.6, "mean_absolute_difference_in_changes_between_members_as_percent_of_their_mean_size": 18.0}, "CCSD(T) against ωB97M-V": {"on_each_member's_sign": {"agree": 3, "disagree": 0}, "on_each_pair's_order": {"agree": 3, "disagree": 0}, "mean_difference": 1.13, "mean_absolute_difference_as_percent_of_the_mean_size": 1.4, "mean_absolute_difference_in_changes_between_members_as_percent_of_their_mean_size": 3.2}, "ωB97M-V in C-PCM against ωB97M-V": {"on_each_member's_sign": {"agree": 3, "disagree": 0}, "on_each_pair's_order": {"agree": 3, "disagree": 0}, "mean_difference": 1.77, "mean_absolute_difference_as_percent_of_the_mean_size": 5.9, "mean_absolute_difference_in_changes_between_members_as_percent_of_their_mean_size": 28.8}}}]}